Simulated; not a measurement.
{"series": "Selective deposition: a layer of each inhibitor on bare Cu(100)", "what_changes": "the inhibitor", "about": "These values are gathered from the members' own records, and the series may have further members that aren't given here. A pair of members is compared in the methods that have both. The methods disagree on it if two put it in opposite orders, each by more than any stated margin, and it's otherwise too close to tell if one is within that margin. Signs are counted likewise. A percentage is null where the mean size is within the margin. Agreement between methods doesn't show that they're right.", "quantities": [{"quantity": "the energy of adding the first molecule, in eV", "methods_and_checks": ["Plane-wave PAW DFT on slabs in the DFT code, with no zero-point terms. Learned potentials proposed the packings, r²SCAN+rVV10 relaxed them, and any other method is a single point on those. Each energy is that of its own equation, and the full layer is by our own criterion. A lower packing may exist. This method's transition states missed our check against measurements: r²SCAN+rVV10 put 18 of 19, mostly of small molecules on silicon and metals, lower against the gas than experiments do, and was off by 0.38 eV on average (76% of their mean size, or 3.7 decades in a rate at 250 °C), and rev-vdW-DF2 by 0.30 eV (59%). A second check judged r²SCAN+rVV10's mean errors by pass marks that we fixed beforehand. Its measurements are mostly of small molecules, and its desorptions mostly of weakly bound ones, near 200 K. The 55 free-energy barriers to desorption from metals were 22% off, mostly too high, which passes, but is no better than guessing one value for all (rev-vdW-DF2 was 30% off, mostly too low, and misses). Without Au and Ag r²SCAN+rVV10's error is 32%, which would miss. The 31 on bare oxides and graphite were 18% off, which passes (rev-vdW-DF2 was 29% off, and misses). The 20 prefactors of desorption were 1.5 decades off, mostly too high, which only just passes, but is no better than guessing one value for all. The 16 free-energy barriers to a first reaction on metals were 26% off, mostly too low, which misses (rev-vdW-DF2 was 26% off, mostly too low, and misses). The 14 free-energy barriers to a layer's decomposition on metals were 51% off, mostly too high, which misses, and is no better than guessing one value for all (rev-vdW-DF2 was 50% off, and misses). The worst was four times too high, in a perfect layer that left its fragments no free site, and 3 more layers gave no value. The 10 chances that a precursor reacts at a collision were 4.2 decades off, too high in 8, which misses, and is no better than guessing one value for all (rev-vdW-DF2 was 4.0 decades off, too high in 8, and misses). About half of those references are our estimates from the dose that saturates a face, whereas the calculation is for its best site. The 12 chances that H₂ or CH₄ reacts at a collision with a metal were 1.6 decades off, too high in 12, which passes (rev-vdW-DF2 was 1.0 decades off, too high in 10, and passes). The 43 full layers' densities were 27% off, which misses. On metals the outcome was right for 42 of 43 molecules that react on heating, and 18 of 27 that leave whole, which misses. Another 5 of its slowest cases hadn't ended. No rate was checked for a precursor of Mo, Ru or Hf, on a native oxide, or for any precursor on a layer. The agreement is also counted without RPBE, for lack of a dispersion term. These are calculated steps on ideal slabs, and no forecast of whether or where a film grows, even where the methods agree. A rule that we built on such steps called 22 of 50 published cases of selective deposition rightly (44%), where always saying “no selectivity” gets 25."], "members": [{"member": "BuSH [butanethiol]", "note": "BuSH → C₄H₉S* + ½ H₂ (scission of its S–H bond), up to 5.9 per nm².", "r²SCAN+rVV10": -2.09, "rev-vdW-DF2": -1.68, "optB88-vdW": -1.7, "RPBE": -0.62}, {"member": "SiMe₃(NMe₂) [(dimethylamino)trimethylsilane]", "note": "SiMe₃(NMe₂) → SiC₅H₁₄N* + ½ H₂ (scission of one of its C–H bonds), up to 2.0 per nm². Its own record lists a doubt.", "rev-vdW-DF2": -0.16, "optB88-vdW": -0.24, "RPBE": 1.46}, {"member": "aniline", "note": "aniline → C₆H₆N* + ½ H₂ (scission of its N–H bond), up to 3.9 per nm².", "r²SCAN+rVV10": -0.98, "rev-vdW-DF2": -0.5, "optB88-vdW": -0.54, "RPBE": 1.09}]}, {"quantity": "the mean energy of adding a molecule, up to the full layer, in eV", "methods_and_checks": ["Plane-wave PAW DFT on slabs in the DFT code, with no zero-point terms. Learned potentials proposed the packings, r²SCAN+rVV10 relaxed them, and any other method is a single point on those. Each energy is that of its own equation, and the full layer is by our own criterion. A lower packing may exist. This method's transition states missed our check against measurements: r²SCAN+rVV10 put 18 of 19, mostly of small molecules on silicon and metals, lower against the gas than experiments do, and was off by 0.38 eV on average (76% of their mean size, or 3.7 decades in a rate at 250 °C), and rev-vdW-DF2 by 0.30 eV (59%). A second check judged r²SCAN+rVV10's mean errors by pass marks that we fixed beforehand. Its measurements are mostly of small molecules, and its desorptions mostly of weakly bound ones, near 200 K. The 55 free-energy barriers to desorption from metals were 22% off, mostly too high, which passes, but is no better than guessing one value for all (rev-vdW-DF2 was 30% off, mostly too low, and misses). Without Au and Ag r²SCAN+rVV10's error is 32%, which would miss. The 31 on bare oxides and graphite were 18% off, which passes (rev-vdW-DF2 was 29% off, and misses). The 20 prefactors of desorption were 1.5 decades off, mostly too high, which only just passes, but is no better than guessing one value for all. The 16 free-energy barriers to a first reaction on metals were 26% off, mostly too low, which misses (rev-vdW-DF2 was 26% off, mostly too low, and misses). The 14 free-energy barriers to a layer's decomposition on metals were 51% off, mostly too high, which misses, and is no better than guessing one value for all (rev-vdW-DF2 was 50% off, and misses). The worst was four times too high, in a perfect layer that left its fragments no free site, and 3 more layers gave no value. The 10 chances that a precursor reacts at a collision were 4.2 decades off, too high in 8, which misses, and is no better than guessing one value for all (rev-vdW-DF2 was 4.0 decades off, too high in 8, and misses). About half of those references are our estimates from the dose that saturates a face, whereas the calculation is for its best site. The 12 chances that H₂ or CH₄ reacts at a collision with a metal were 1.6 decades off, too high in 12, which passes (rev-vdW-DF2 was 1.0 decades off, too high in 10, and passes). The 43 full layers' densities were 27% off, which misses. On metals the outcome was right for 42 of 43 molecules that react on heating, and 18 of 27 that leave whole, which misses. Another 5 of its slowest cases hadn't ended. No rate was checked for a precursor of Mo, Ru or Hf, on a native oxide, or for any precursor on a layer. The agreement is also counted without RPBE, for lack of a dispersion term. These are calculated steps on ideal slabs, and no forecast of whether or where a film grows, even where the methods agree. A rule that we built on such steps called 22 of 50 published cases of selective deposition rightly (44%), where always saying “no selectivity” gets 25."], "members": [{"member": "BuSH [butanethiol]", "note": "BuSH → C₄H₉S* + ½ H₂ (scission of its S–H bond), up to 5.9 per nm².", "r²SCAN+rVV10": -1.8, "rev-vdW-DF2": -1.49, "optB88-vdW": -1.6, "RPBE": -0.09}, {"member": "SiMe₃(NMe₂) [(dimethylamino)trimethylsilane]", "note": "SiMe₃(NMe₂) → SiC₅H₁₄N* + ½ H₂ (scission of one of its C–H bonds), up to 2.0 per nm². Its own record lists a doubt.", "rev-vdW-DF2": -0.07, "optB88-vdW": -0.21, "RPBE": 1.7}, {"member": "aniline", "note": "aniline → C₆H₆N* + ½ H₂ (scission of its N–H bond), up to 3.9 per nm².", "r²SCAN+rVV10": -0.79, "rev-vdW-DF2": -0.51, "optB88-vdW": -0.66, "RPBE": 0.81}]}]}